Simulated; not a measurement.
{"formula": "Li5MnO4", "space_group": "P-1", "property": "orbital make-up of the electronic states", "method": {"name": "r²SCAN+U (U = 1.7 eV on Mn), with Löwdin's projections of the states", "program": "our DFT code", "known_error": "In our tests on eleven compounds of Cr to Ni, VASP's U, which acts on other orbitals than our DFT code's, gave the d states 1 to 9 points more of the valence edge, in one made the lowest empty state another band's, and moved the d states' centre up by up to 0.4 eV and the anion's p down by up to 0.6 in the five where those were compared, while another choice of orbitals often changes a share by 10 to 60% of itself."}, "notes": ["Our DFT code projects the states on free atoms' orbitals, made orthogonal by Löwdin's method, and our own script averages over energy, so counts and shares are approximate.", "A shell's centre is the mean energy of the middle 80% of its filled states, over all its element's atoms, and its marks are the means around their 10% and 90% points. Its count includes its share of the bonds, so a formally empty shell has one too.", "What a shell has below the lowest energy that is counted, as in the 2s bands of N, O and F, is left out, so its count can be short.", "Energies are from the valence-band top, and states are counted down to −12 eV. A shell may have gaps between its marks, so its centre is a mean and needn't be a level. Weight in a distant band can pull a mark far out, and the centre too.", "The U lowers the filled states of the shell that it acts on and raises the empty ones, so these figures depend on its size.", "The shares of the highest filled and the lowest empty state are means over any states that are degenerate with them. Those within 0.3 eV can differ, since a flatter band nearby can outweigh that state.", "The rest of the states lies in shells that aren't named, such as most elements' outer s, or in no orbital, as between the atoms. Most metals' empty p shells aren't projected on, so their neighbours' counts and shares take in part of that weight.", "The remaining notes are on the crystal's structure and ground state.", "In our tests on oxides, the gap in r²SCAN with a U missed measured ones by 0.5 eV on average, and was about as often too wide as too narrow.", "r²SCAN+U can choose the wrong magnetic order, or give one to a crystal that really has none."], "caution": "The crystal's structure or ground state is in some doubt; see the notes after the results.", "values": {"filled_shells": {"Mn 3d": {"electrons_per_atom": 5.0, "centre_eV": -2.92, "lower_mark_eV": -4.4, "upper_mark_eV": -0.4}, "O 2p": {"electrons_per_atom": 5.3, "centre_eV": -1.88, "lower_mark_eV": -3.7, "upper_mark_eV": -0.5}}, "shares_within_0.3_eV_of_the_valence_band_top_percent": {"O 2p": 69, "Mn 3d": 27, "the rest": 4}, "shares_within_0.3_eV_of_the_conduction_band_bottom_percent": {"Mn 3d": 52, "O 2p": 40, "the rest": 9}, "shares_of_the_highest_filled_state_percent": {"O 2p": 69, "Mn 3d": 28, "the rest": 4}, "shares_of_the_lowest_empty_state_percent": {"Mn 3d": 52, "O 2p": 34, "the rest": 13}}, "structure": {"cell": {"a": 3.26, "b": 5.099, "c": 5.218, "alpha": 85.23, "beta": 82.85, "gamma": 83.74}, "sites": [["Li", "1a", 0, 0, 0], ["Li", "2i", 0.0091, 0.6247, 0.671], ["Li", "2i", 0.4816, 0.6562, 0.1549], ["Mn", "1f", 0.5, 0, 0.5], ["O", "2i", 0.0627, 0.2335, 0.6731], ["O", "2i", 0.4657, 0.7498, 0.8006]], "relaxed_in": "r²SCAN+U (U = 1.7 eV on Mn)", "starting_structure": "a guess, made by putting other elements into another crystal's structure, and relaxing or resizing it with learned potentials"}, "ground_state": {"method": "r²SCAN+U", "program": "our DFT code", "energy_above_hull_meV_per_atom": 14, "magnetic_order": "antiferromagnetic"}, "notes_on_the_results": {"notes": ["The remaining notes are on the crystal's structure and ground state.", "The electrons with a U may settle in several states, and this is the lowest that a search found in this cell."]}, "run_times": {"this_property": ["Our DFT code, r²SCAN+U single point with density of states (20 atoms, 5×5×5 k-mesh, 1,210-point k-mesh for the density of states, spin-polarised): 2.4 min on 16 vCPUs (Intel Xeon)."]}}